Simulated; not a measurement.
{"formula": "RbNiPuBr6", "space_group": "P-31c", "property": "magnetic ground state among collinear orders", "method": {"name": "r²SCAN+U (U = 2.4 eV on Ni and 1 eV on Pu)", "program": "dft", "known_error": "On oxides and halides with a U in our tests, it told rightly whether a magnet has a net moment or is an antiferromagnet in 158 of 184, missed measured ordered moments by 0.3 μB on average, and gave an order to 10 of 11 that really have none."}, "notes": ["The moments are spins alone, and a site's is that within a sphere whose radius is about 0.4 of its atom's shortest bond.", "The values with spin–orbit coupling rest on a further run, with no atom moved and the spins started along c. All the others leave it out. A small change in an actinide's spin doesn't show that the coupling matters little.", "The moments on plutonium are the spins alone, without the orbital moment, which opposes the spin and is usually as large or larger. The real moments on plutonium, and their order, may be quite different, or they may vanish. With five 5f electrons plutonium's real moment is about 1 μB at most, and with six it is zero, so a larger spin here doesn't mean a larger real moment.", "In our tests on five chlorides and bromides, the gap in r²SCAN with a U was up to 1.5 eV too narrow.", "With spin–orbit coupling a gap in r²SCAN+U is usually too narrow, so it needn't be nearer the real one than the gap without."], "caution": "Some of these results are doubtful; see the notes after them.", "values": {"magnetic_order": "antiferromagnetic", "kind_of_order_is_decided_in_this_method": false, "net_moment_μB_per_formula_unit": 0.0, "site_moments_μB": {"Ni": [1.66, -1.66], "Pu": [4.81, -4.81], "Br": [0.06, -0.06]}, "with_spin_orbit": {"sizes_of_spin_moments_μB": {"Ni": 1.65, "Pu": 4.64}}, "without_it_on_the_same_k_points": {"sizes_of_spin_moments_μB": {"Ni": 1.66, "Pu": 4.81}}, "list_of_orders": [{"order": "spins opposed in all of the Ni–Pu pairs at 4.10 Å, all at 4.12 Å and half at 7.56 Å", "energy_meV_per_magnetic_atom": -6.4}, {"order": "the ground state's order (spins opposed in all of the Ni–Pu pairs at 4.10 Å, all at 4.12 Å and none at 7.56 Å)", "energy_meV_per_magnetic_atom": -6.4}, {"order": "Ni opposed to Pu (spins opposed in all of the Ni–Pu pairs at 4.10 Å, all at 4.12 Å and all at 7.56 Å)", "energy_meV_per_magnetic_atom": -6.4}, {"order": "spins opposed in all of the Ni–Pu pairs at 4.10 Å, half at 4.12 Å and all at 7.56 Å", "energy_meV_per_magnetic_atom": -4.8}, {"order": "parallel spins", "energy_meV_per_magnetic_atom": 0}]}, "structure": {"cell": {"a": 7.122, "c": 15.122}, "sites": [["Rb", "2b", 0, 0, 0], ["Ni", "2c", "1/3", "2/3", 0.25], ["Pu", "2d", "2/3", "1/3", 0.25], ["Br", "12i", 0.0314, 0.3807, 0.1488]], "relaxed_in": "r²SCAN+U (U = 2.4 eV on Ni and 1 eV on Pu)", "starting_structure": "a calculated one from the Alexandria database"}, "ground_state": {"method": "r²SCAN+U", "program": "dft", "energy_above_hull_meV_per_atom": 45}, "notes_on_the_results": {"notes": ["By their coarse meshes of k-points, the list's energies can be several meV off.", "The magnetic order is undecided, since the lowest states are too close to rank with confidence. One of them has a net moment of 3.0 μB per formula unit, and the values are for another. Spins are opposed in all of the Ni–Pu pairs at 4.11 Å. The spins form alternating (100) layers, 2.1 to 4.1 Å apart.", "This is the lowest state found from 19 collinear starts. The list's distances and energies, per Ni or Pu atom, are from rougher runs with fewer k-points, on the structure relaxed from parallel spins. With the two compared states relaxed and with the full k-points, this state lies 6.5 meV per Ni or Pu atom below parallel spins. The list leaves out further states, from −4.8 up.", "An order of the f orbitals shifts atoms by up to 0.02 Å, which is averaged out in the structure that is given.", "The electrons with a U may settle in several states, and this is the lowest that a search found in this cell. The orbitals with a U have less symmetry than the starting structure, and the atoms were free to follow. A run that starts from free atoms' orbitals, with high parallel spins, ends instead in a metal. That lies 53 meV per atom above the lowest state that a search of the orbitals finds, with both on a starting guess that a learned potential had relaxed and DFT hadn't."]}}